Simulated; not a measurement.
{"series": "Films of ScCu2In (space group Fm-3m) with diffuse faces", "what_changes": "the face and the current's direction", "about": "These values are gathered from the members' own records, and the series may have further members that aren't given here. A pair of members is compared in the methods that have both. The methods disagree on it if two put it in opposite orders, each by more than any stated margin, and it's otherwise too close to tell if one is within that margin. Signs are counted likewise. A percentage is null where the mean size is within the margin. Agreement between methods doesn't show that they're right.", "quantities": [{"quantity": "the resistivity at 10 nm and 295 K, in µΩ cm", "methods_and_checks": ["Plane-wave PAW DFT, on perfect crystals, each at its functional's own 0 K lattice. Each film or square line is a flawless single crystal at 295 K, with the bulk's bands, and with walls that are assumed to scatter every electron diffusely. Grain boundaries, liners, surface states and confinement are left out, so the narrowest widths only show that model's limit. It's solved in the relaxation-time approximation, in which each state takes the transport time of the nearest patch of the Fermi surface in the bulk's full Boltzmann solution for scattering by phonons. A mean is over 192 evenly spread orientations, as for long grains in series. This model passed its lab check on elemental metals' films. With diffuse faces the main method differed from 16 measured rises in resistivity of thin single-crystal films, of 6 elemental metals and nearly all from one laboratory, by 39% on average (12 too low), where our limit for passing is 50%, and gave about half of the one magnet's. It differed from 12 less certain values by a factor of 1.5 on average. An earlier study of this model missed a stricter limit on more films. Lines are unchecked. No compound has a firm check. The indices count a conventional cell whose a, b and c are 6.36, 6.36 and 6.36 Å."], "members": [{"member": "(001), with the current along [110]", "r²SCAN": 19.2, "PBEsol": 19.2, "RPBE": 21.1, "r²SCAN with spin–orbit coupling": 19.4}, {"member": "(001), with the current at right angles to [110]", "r²SCAN": 19.2, "PBEsol": 19.2, "RPBE": 21.1, "r²SCAN with spin–orbit coupling": 19.4}, {"member": "(110), with the current along [1-10]", "r²SCAN": 21.9, "PBEsol": 21.6, "RPBE": 23.4, "r²SCAN with spin–orbit coupling": 22.1}, {"member": "(110), with the current at right angles to [1-10]", "r²SCAN": 18.2, "PBEsol": 18.1, "RPBE": 20.0, "r²SCAN with spin–orbit coupling": 18.4}, {"member": "(111), with the current along [10-1]", "r²SCAN": 22.6, "PBEsol": 22.3, "RPBE": 24.3, "r²SCAN with spin–orbit coupling": 22.8}, {"member": "(111), with the current at right angles to [10-1]", "r²SCAN": 22.6, "PBEsol": 22.3, "RPBE": 24.3, "r²SCAN with spin–orbit coupling": 22.8}], "agreement": {"margin": 0.2, "all methods": {"on_each_member's_sign": {"agree": 6, "disagree": 0}, "on_each_pair's_order": {"agree": 13, "disagree": 0, "too_close_to_tell": 2}}, "PBEsol against r²SCAN": {"on_each_member's_sign": {"agree": 6, "disagree": 0}, "on_each_pair's_order": {"agree": 13, "disagree": 0, "too_close_to_tell": 2}, "mean_difference": -0.167, "mean_absolute_difference_as_percent_of_the_mean_size": 0.8, "mean_absolute_difference_in_changes_between_members_as_percent_of_their_mean_size": 7.4}, "RPBE against r²SCAN": {"on_each_member's_sign": {"agree": 6, "disagree": 0}, "on_each_pair's_order": {"agree": 13, "disagree": 0, "too_close_to_tell": 2}, "mean_difference": 1.75, "mean_absolute_difference_as_percent_of_the_mean_size": 8.5, "mean_absolute_difference_in_changes_between_members_as_percent_of_their_mean_size": 7.7}, "r²SCAN with spin–orbit coupling against r²SCAN": {"on_each_member's_sign": {"agree": 6, "disagree": 0}, "on_each_pair's_order": {"agree": 13, "disagree": 0, "too_close_to_tell": 2}, "mean_difference": 0.2, "mean_absolute_difference_as_percent_of_the_mean_size": 1.0, "mean_absolute_difference_in_changes_between_members_as_percent_of_their_mean_size": 0.0}}}]}